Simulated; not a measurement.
{"series": "Core levels after adsorption of fluorinating gases on bare W(110)", "what_changes": "the gas", "about": "These values are gathered from the members' own records, and the series may have further members that aren't given here. A pair of members is compared in the methods that have both. The methods disagree on it if two put it in opposite orders, each by more than any stated margin, and it's otherwise too close to tell if one is within that margin. Signs are counted likewise. A percentage is null where the mean size is within the margin. Agreement between methods doesn't show that they're right.", "quantities": [{"quantity": "F 1s binding energy from the Fermi level, in eV", "methods_and_checks": ["Plane-wave PAW DFT in VASP 6.6.1, as the difference of total energies with and without a core hole, corrected on a surface for the hole's periodic images. Each functional takes the same structure, which r²SCAN+rVV10 in our DFT code relaxed, mostly from a learned potential's proposal. Each element's binding energies are tied to one measured line, so the functionals' agreement on their size shows little, and it's their changes between members that test them. The runs have a frozen core, and on our test molecules r²SCAN's 2p shifts of Al, Si, P and S were on average 6 to 7% larger than all-electron PySCF's, by up to 0.6 eV, and some metals' were off by as large a share or more. A small shift whose initial- and final-state parts nearly cancel can be off by a larger one. A member with unlike atoms of an element gives the sort that its note names. Unless the quantity names an element, that atom can be of another element from one member to the next, as the one that binds comes first. Outside metals each face has its own zero, its vacuum level, so a change of binding energy between faces includes that of their potentials, and spectra wouldn't show it as it stands. Members can differ in their site and coverage, and their own records have the known errors."], "members": [{"member": "HF", "note": "1s of F in HF, bonded to H, and to W of the surface; its sort is unchecked against measurements", "r²SCAN": 686.2, "RPBE": 686.16, "PBEsol": 686.18}, {"member": "NF3", "note": "1s of F in NF3, bonded to N; its sort is unchecked against measurements", "r²SCAN": 686.0, "RPBE": 685.9, "PBEsol": 685.97}], "agreement": {"margin": 0.1, "all methods": {"on_each_member's_sign": {"agree": 2, "disagree": 0}, "on_each_pair's_order": {"agree": 1, "disagree": 0}}, "RPBE against r²SCAN": {"on_each_member's_sign": {"agree": 2, "disagree": 0}, "on_each_pair's_order": {"agree": 1, "disagree": 0}, "mean_difference": -0.07, "mean_absolute_difference_as_percent_of_the_mean_size": 0.0, "mean_absolute_difference_in_changes_between_members_as_percent_of_their_mean_size": 30.0}, "PBEsol against r²SCAN": {"on_each_member's_sign": {"agree": 2, "disagree": 0}, "on_each_pair's_order": {"agree": 1, "disagree": 0}, "mean_difference": -0.025, "mean_absolute_difference_as_percent_of_the_mean_size": 0.0, "mean_absolute_difference_in_changes_between_members_as_percent_of_their_mean_size": 5.0}}}, {"quantity": "shift of the named atom's line from the free molecule's, in eV", "methods_and_checks": ["Plane-wave PAW DFT in VASP 6.6.1, as the difference of total energies with and without a core hole, corrected on a surface for the hole's periodic images. Each functional takes the same structure, which r²SCAN+rVV10 in our DFT code relaxed, mostly from a learned potential's proposal. Each element's binding energies are tied to one measured line, so the functionals' agreement on their size shows little, and it's their changes between members that test them. The runs have a frozen core, and on our test molecules r²SCAN's 2p shifts of Al, Si, P and S were on average 6 to 7% larger than all-electron PySCF's, by up to 0.6 eV, and some metals' were off by as large a share or more. A small shift whose initial- and final-state parts nearly cancel can be off by a larger one. A member with unlike atoms of an element gives the sort that its note names. Unless the quantity names an element, that atom can be of another element from one member to the next, as the one that binds comes first. Outside metals each face has its own zero, its vacuum level, so a change of binding energy between faces includes that of their potentials, and spectra wouldn't show it as it stands. Members can differ in their site and coverage, and their own records have the known errors."], "members": [{"member": "HF", "note": "1s of F in HF, bonded to H, and to W of the surface; counted from free HF's F bonded to H; its sort is unchecked against measurements", "r²SCAN": -3.19, "RPBE": -3.47, "PBEsol": -3.21}, {"member": "NF3", "note": "1s of N in NF3, bonded to 3 F, and to W of the surface; counted from free NF3's N bonded to 3 F; its sort is unchecked against measurements", "r²SCAN": -4.32, "RPBE": -4.57, "PBEsol": -4.43}], "agreement": {"margin": 0.1, "all methods": {"on_each_member's_sign": {"agree": 2, "disagree": 0}, "on_each_pair's_order": {"agree": 1, "disagree": 0}}, "RPBE against r²SCAN": {"on_each_member's_sign": {"agree": 2, "disagree": 0}, "on_each_pair's_order": {"agree": 1, "disagree": 0}, "mean_difference": -0.265, "mean_absolute_difference_as_percent_of_the_mean_size": 7.1, "mean_absolute_difference_in_changes_between_members_as_percent_of_their_mean_size": 2.7}, "PBEsol against r²SCAN": {"on_each_member's_sign": {"agree": 2, "disagree": 0}, "on_each_pair's_order": {"agree": 1, "disagree": 0}, "mean_difference": -0.065, "mean_absolute_difference_as_percent_of_the_mean_size": 1.7, "mean_absolute_difference_in_changes_between_members_as_percent_of_their_mean_size": 8.0}}}, {"quantity": "shift from the substrate's own line, of a surface atom that the species has changed, in eV", "methods_and_checks": ["Plane-wave PAW DFT in VASP 6.6.1, as the difference of total energies with and without a core hole, corrected on a surface for the hole's periodic images. Each functional takes the same structure, which r²SCAN+rVV10 in our DFT code relaxed, mostly from a learned potential's proposal. Each element's binding energies are tied to one measured line, so the functionals' agreement on their size shows little, and it's their changes between members that test them. The runs have a frozen core, and on our test molecules r²SCAN's 2p shifts of Al, Si, P and S were on average 6 to 7% larger than all-electron PySCF's, by up to 0.6 eV, and some metals' were off by as large a share or more. A small shift whose initial- and final-state parts nearly cancel can be off by a larger one. A member with unlike atoms of an element gives the sort that its note names. Unless the quantity names an element, that atom can be of another element from one member to the next, as the one that binds comes first. Outside metals each face has its own zero, its vacuum level, so a change of binding energy between faces includes that of their potentials, and spectra wouldn't show it as it stands. Members can differ in their site and coverage, and their own records have the known errors."], "members": [{"member": "HF", "note": "4f7/2 of surface W bonded to 10 W, and to F of the species; its sort is unchecked against measurements", "r²SCAN": -0.06, "RPBE": -0.06, "PBEsol": -0.05}, {"member": "NF3", "note": "4f7/2 of surface W bonded to 10 W, and to N of the species; its sort is unchecked against measurements", "r²SCAN": -0.21, "RPBE": -0.2, "PBEsol": -0.18}], "agreement": {"margin": 0.1, "all methods": {"on_each_member's_sign": {"agree": 1, "disagree": 0, "too_close_to_tell": 1}, "on_each_pair's_order": {"agree": 1, "disagree": 0}}, "RPBE against r²SCAN": {"on_each_member's_sign": {"agree": 1, "disagree": 0, "too_close_to_tell": 1}, "on_each_pair's_order": {"agree": 1, "disagree": 0}, "mean_difference": 0.005, "mean_absolute_difference_as_percent_of_the_mean_size": 3.7, "mean_absolute_difference_in_changes_between_members_as_percent_of_their_mean_size": 6.7}, "PBEsol against r²SCAN": {"on_each_member's_sign": {"agree": 1, "disagree": 0, "too_close_to_tell": 1}, "on_each_pair's_order": {"agree": 1, "disagree": 0}, "mean_difference": 0.02, "mean_absolute_difference_as_percent_of_the_mean_size": 14.8, "mean_absolute_difference_in_changes_between_members_as_percent_of_their_mean_size": 13.3}}}]}